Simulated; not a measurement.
{"material": "amorphous SiO₂/largely crystalline HfO₂ with an oxide layer of 75% Tm and 25% Po", "family": "dipole layers between amorphous silica and largely crystalline hafnia", "design": {"dopant": "Po", "codopant": "Tm", "share": 75}, "added_cations_1e14_per_cm2": {"Po": 1.81, "Tm": 5.44}, "method": "Learned potentials made this structure. NEP89 quenched the two films, and PET-MAD relaxed them, and then, with every mass set to 25 u, melted the middle of the stack at 5000 K, held it at 3200 K for 4.5 ps, cooled it to 1400 K in 9 ps and then to 100 K, and relaxed it. r²SCAN in our DFT code at 500 eV (PAW, Γ point, dipole correction) then relaxed it for up to 12 steps, towards 0.12 eV/Å. Atoms tagged 0 stayed where the potentials put them, and those tagged 2 moved as one body. The undoped stacks' and crystalline oxides' values were calculated beforehand in our DFT code, with the same PAW files. A threshold shift is the vacuum step of a blank, which is the same stack with a layer of HfO₂, less this stack's. The learned potential is poor for open 4f shells, so it melted Lu in place of Tm, and only the DFT relaxation tells the two apart. There Tm is trivalent, with its 4f electrons held in the core, so their levels are left out of the gap.", "check_against_measurements": "This method missed its check: for six elements, differences between mean shifts were 0.32 V off, where 0.25 was allowed and predicting no change gives 0.44. That supports a large change's direction, and not its size. The other quantities are unchecked. No measured shift was compared for Po. No measured shift was compared for Tm.", "limits": "There is no silicon channel, gate metal or fixed charge, and the layer was put at the interface by hand. The potentials have no explicit long-range electrostatics. PET-MAD's energies favour large dipoles more than r²SCAN's do, so it probably exaggerates differences between layers. The slab's free faces can set its gap. The melt's height is fixed by an assumed volume for each oxide, which the added thickness mostly repeats.", "note": "This is one small glass. Its step scatters from glass to glass by 0.6 to 1.2 V, depending on the layer, so only the mean of many is a prediction. A state's shares are as our DFT code divides it among the atoms, and another division would give other shares.", "caution": "Some of these results are doubtful; see the notes after them.", "zero_of_the_shifts": "The blank only adds HfO₂ to HfO₂, which should shift nothing, yet its vacuum step lies 0.26 ± 0.05 V from that of the stack with no layer, for an unknown cause. So the zero of these shifts is unsure by about that much, and those from the blank were mostly more negative than the measured ones.", "threshold_shift_of_all_cells_V": {"mean": -0.529, "standard_error": 0.073, "cells": 125, "mean_from_the_stack_with_no_layer": -0.262}, "r2SCAN": {"vacuum_step_hafnia_less_silica_eV": -0.647, "slab_gap_eV": 3.525, "highest_filled_state_shares": {"O": 0.95, "Si": 0.0, "Hf": 0.05, "Tm": 0.0, "Po": 0.0}, "lowest_empty_state_shares": {"O": 0.45, "Si": 0.05, "Hf": 0.0, "Tm": 0.0, "Po": 0.5}, "threshold_shift_V": -0.846, "largest_force_left_eV_per_angstrom": 0.109, "dopants": {"Po": {"effective_coordination_number": 3.71, "oxygen_bond_angstrom": 2.082, "share_of_its_oxygens_on_Si": 0.57, "share_of_its_oxygens_on_Hf": 0.0}, "Tm": {"effective_coordination_number": 5.36, "oxygen_bond_angstrom": 2.229, "share_of_its_oxygens_on_Si": 0.39, "share_of_its_oxygens_on_Hf": 0.75}}, "Si_O_Si_bridges": 41, "oxygens_on_one_Si": 14, "O_O_bonds": 0}, "HSE06_on_that_structure": {"vacuum_step_hafnia_less_silica_eV": -0.744, "slab_gap_eV": 4.522}, "structure_from_the_learned_potentials": {"cell_angstrom": [10.5, 10.5, 29.0], "elements": "O Si Si O O Si Si O O Si O O Si O O O O O Si O O O O O O O O O Si O O Si O O O Si Si O O O Si O O O Si O O Si O O Si Si Si O Si O O O O Si O O Si Si Si O Si Si O O O O Hf Hf O Hf Hf O O O Hf Hf O O O O O O O O O O Hf O O O Hf Hf Hf O O O O O O Hf O Hf O O O O O O O O O Hf Hf Hf O O O Hf O O O Hf O O Hf Hf Hf O O Hf O O Hf O O Hf O Hf O Tm O O Tm Tm O O O O O Po O Tm O Tm O O O Po Tm", "tags": "100010111110100100110000101010101110111100001000010111000110101000100110121112112212122212122221121221112221121211222221211111121211212222111122111111111111111111111", "positions_angstrom": [[10.106, 0.052, 9.834], [2.773, 7.508, 5.971], [5.548, 6.995, 6.775], [3.584, 1.217, 7.716], [2.34, 2.226, 10.041], [3.217, 6.475, 8.482], [10.339, 5.322, 10.526], [1.784, 9.422, 15.448], [3.545, 10.444, 9.998], [3.85, 9.891, 11.511], [7.588, 2.563, 9.22], [2.497, 7.604, 7.571], [1.445, 2.639, 11.316], [8.548, 8.969, 5.813], [0.393, 4.509, 6.55], [0.046, 0.819, 17.364], [6.854, 7.806, 7.287], [10.115, 5.268, 8.913], [3.602, 1.416, 9.337], [3.028, 6.643, 10.037], [9.142, 8.653, 8.384], [6.147, 5.694, 6.014], [2.276, 0.732, 5.584], [8.913, 0.657, 7.35], [0.525, 3.904, 10.935], [10.33, 0.14, 5.206], [0.39, 1.459, 11.83], [8.212, 4.478, 7.257], [9.852, 0.243, 11.425], [4.796, 1.503, 5.434], [5.108, 2.157, 19.174], [2.027, 4.667, 6.504], [0.752, 6.514, 11.18], [7.78, 8.559, 11.66], [4.957, 2.206, 9.75], [0.05, 9.358, 8.804], [6.074, 3.291, 9.311], [3.238, 0.248, 12.699], [5.528, 9.858, 11.489], [8.383, 3.889, 15.281], [6.69, 4.342, 6.714], [7.545, 0.778, 5.09], [4.416, 7.71, 5.819], [2.776, 3.269, 6.094], [7.124, 9.952, 11.064], [5.593, 3.934, 7.857], [2.401, 5.958, 5.536], [9.656, 5.201, 7.365], [9.346, 6.672, 6.754], [7.003, 4.639, 13.009], [8.824, 0.057, 5.818], [3.562, 1.57, 16.357], [1.898, 7.592, 10.717], [1.06, 8.48, 9.676], [1.202, 10.078, 5.911], [2.55, 5.073, 7.992], [4.798, 6.534, 8.136], [10.344, 9.59, 12.474], [2.466, 1.823, 15.116], [6.364, 1.635, 5.847], [6.069, 4.482, 10.386], [6.475, 1.238, 7.429], [6.046, 6.777, 14.61], [3.366, 1.736, 6.201], [7.773, 1.135, 8.413], [0.888, 9.844, 7.502], [1.834, 3.156, 14.291], [8.456, 7.984, 7.079], [6.737, 3.186, 5.602], [2.219, 2.952, 12.706], [7.313, 10.44, 9.494], [1.851, 8.677, 5.318], [5.696, 7.041, 17.595], [4.669, 2.175, 23.484], [4.872, 9.043, 18.032], [8.186, 9.384, 19.473], [1.098, 4.752, 19.161], [2.918, 1.026, 23.908], [10.222, 10.07, 20.102], [6.449, 9.961, 20.302], [2.916, 10.092, 22.381], [6.421, 10.09, 22.379], [2.893, 4.429, 20.241], [4.668, 3.428, 21.902], [0.259, 2.567, 19.43], [6.421, 8.718, 23.849], [9.919, 8.717, 23.86], [8.179, 8.68, 21.898], [4.373, 0.189, 15.994], [2.916, 6.279, 23.91], [2.827, 1.003, 17.751], [4.669, 0.703, 22.093], [9.916, 4.837, 22.385], [8.168, 5.955, 22.09], [6.419, 1.026, 23.907], [9.548, 7.639, 19.581], [8.716, 2.744, 19.854], [4.668, 7.425, 23.481], [0.931, 8.24, 19.87], [1.16, 8.679, 21.898], [8.171, 3.43, 21.9], [2.863, 8.518, 11.642], [9.83, 0.107, 14.936], [5.799, 7.981, 15.741], [1.167, 0.706, 22.092], [2.915, 4.838, 22.388], [4.667, 5.952, 22.094], [8.41, 5.897, 19.01], [2.599, 10.164, 20.163], [6.42, 3.467, 23.855], [4.958, 5.121, 18.056], [8.17, 0.706, 22.089], [9.798, 7.966, 15.234], [3.483, 7.048, 16.802], [1.167, 3.428, 21.905], [2.914, 8.718, 23.849], [6.418, 6.277, 23.908], [8.17, 2.173, 23.483], [6.418, 4.839, 22.384], [4.79, 3.941, 19.774], [4.669, 8.678, 21.898], [1.369, 9.083, 18.011], [1.752, 6.603, 19.372], [3.482, 4.98, 16.435], [8.078, 3.719, 18.3], [8.243, 0.993, 19.278], [9.731, 4.789, 20.246], [8.17, 7.425, 23.48], [7.444, 5.969, 17.127], [9.914, 3.465, 23.859], [8.666, 8.751, 13.651], [10.314, 9.434, 16.485], [1.165, 7.426, 23.482], [2.082, 4.222, 17.548], [9.915, 6.274, 23.91], [9.918, 10.087, 22.383], [9.918, 1.022, 23.91], [1.166, 5.954, 22.094], [3.142, 9.021, 16.869], [6.568, 4.751, 20.27], [7.01, 7.516, 19.058], [1.104, 0.816, 19.036], [2.918, 3.468, 23.86], [1.167, 2.172, 23.487], [7.242, 1.671, 16.297], [6.559, 10.175, 16.169], [5.34, 6.806, 13.138], [8.884, 5.296, 11.267], [4.639, 0.152, 19.552], [9.322, 1.947, 16.016], [7.282, 9.821, 14.299], [2.464, 4.523, 14.795], [10.052, 5.628, 17.778], [8.265, 0.536, 11.738], [5.471, 5.489, 15.495], [8.994, 3.932, 13.191], [4.403, 2.966, 16.426], [1.432, 0.15, 13.76], [8.411, 9.398, 17.414], [6.607, 3.73, 16.652], [10.036, 5.448, 13.83], [0.265, 2.777, 14.485], [7.654, 6.948, 14.267], [6.687, 6.051, 11.611], [9.222, 5.968, 15.778]]}, "structure_after_r2SCAN": {"cell_angstrom": [10.5, 10.5, 29.0], "elements": "O Si Si O O Si Si O O Si O O Si O O O O O Si O O O O O O O O O Si O O Si O O O Si Si O O O Si O O O Si O O Si O O Si Si Si O Si O O O O Si O O Si Si Si O Si Si O O O O Hf Hf O Hf Hf O O O Hf Hf O O O O O O O O O O Hf O O O Hf Hf Hf O O O O O O Hf O Hf O O O O O O O O O Hf Hf Hf O O O Hf O O O Hf O O Hf Hf Hf O O Hf O O Hf O O Hf O Hf O Tm O O Tm Tm O O O O O Po O Tm O Tm O O O Po Tm", "tags": "100010111110100100110000101010101110111100001000010111000110101000100110121112112212122212122221121221112221121211222221211111121211212222111122111111111111111111111", "positions_angstrom": [[10.129, 0.104, 9.773], [2.773, 7.508, 5.971], [5.548, 6.995, 6.775], [3.584, 1.217, 7.716], [2.372, 2.219, 9.983], [3.217, 6.475, 8.482], [10.392, 5.386, 10.511], [2.025, 9.598, 15.248], [3.629, 10.42, 9.948], [3.935, 9.898, 11.473], [7.603, 2.568, 9.206], [2.497, 7.604, 7.571], [1.503, 2.705, 11.241], [8.548, 8.969, 5.813], [0.393, 4.509, 6.55], [0.474, 0.931, 17.222], [6.854, 7.806, 7.287], [10.115, 5.268, 8.913], [3.646, 1.402, 9.326], [3.017, 6.641, 10.032], [9.142, 8.653, 8.384], [6.147, 5.694, 6.014], [2.276, 0.732, 5.584], [8.913, 0.657, 7.35], [0.646, 4.004, 10.884], [10.33, 0.14, 5.206], [0.379, 1.592, 11.745], [8.212, 4.478, 7.257], [9.894, 0.33, 11.358], [4.796, 1.503, 5.434], [5.583, 2.446, 18.81], [2.027, 4.667, 6.504], [0.756, 6.603, 11.17], [7.918, 8.573, 11.513], [4.985, 2.202, 9.753], [0.05, 9.358, 8.804], [6.086, 3.298, 9.311], [3.329, 0.334, 12.594], [5.61, 9.833, 11.468], [8.586, 4.01, 15.193], [6.69, 4.342, 6.714], [7.545, 0.778, 5.09], [4.416, 7.71, 5.819], [2.776, 3.269, 6.094], [7.192, 9.961, 11.026], [5.593, 3.934, 7.857], [2.401, 5.958, 5.536], [9.656, 5.201, 7.365], [9.346, 6.672, 6.754], [7.122, 4.598, 12.931], [8.824, 0.057, 5.818], [3.868, 1.751, 16.153], [1.939, 7.642, 10.719], [1.099, 8.531, 9.675], [1.202, 10.078, 5.911], [2.55, 5.073, 7.992], [4.798, 6.534, 8.136], [10.46, 9.702, 12.382], [2.705, 2.008, 14.998], [6.364, 1.635, 5.847], [6.081, 4.507, 10.359], [6.475, 1.238, 7.429], [6.273, 6.85, 14.444], [3.366, 1.736, 6.201], [7.773, 1.135, 8.413], [0.888, 9.844, 7.502], [2.013, 3.323, 14.211], [8.456, 7.984, 7.079], [6.737, 3.186, 5.602], [2.296, 2.96, 12.627], [7.322, 10.434, 9.454], [1.851, 8.677, 5.318], [6.03, 7.222, 17.443], [5.092, 2.395, 23.216], [5.216, 9.251, 17.758], [8.579, 9.592, 19.258], [1.49, 4.903, 18.952], [3.341, 1.247, 23.64], [10.623, 10.233, 19.893], [6.848, 10.232, 20.022], [3.339, 10.312, 22.112], [6.844, 10.311, 22.11], [3.3, 4.619, 19.986], [5.091, 3.648, 21.634], [0.667, 2.761, 19.206], [6.844, 8.938, 23.58], [10.342, 8.937, 23.592], [8.602, 8.9, 21.629], [4.652, 0.372, 15.733], [3.339, 6.499, 23.641], [3.238, 1.207, 17.592], [5.092, 0.923, 21.825], [10.339, 5.057, 22.116], [8.591, 6.176, 21.821], [6.842, 1.246, 23.639], [9.917, 7.824, 19.328], [9.123, 2.937, 19.615], [5.091, 7.646, 23.212], [1.302, 8.379, 19.632], [1.583, 8.9, 21.629], [8.594, 3.65, 21.632], [2.947, 8.537, 11.617], [10.078, 0.361, 14.892], [6.126, 8.076, 15.556], [1.59, 0.927, 21.823], [3.338, 5.059, 22.119], [5.09, 6.173, 21.826], [8.772, 6.106, 18.808], [3.045, 10.396, 19.937], [6.843, 3.688, 23.587], [5.231, 5.34, 17.86], [8.593, 0.926, 21.82], [10.032, 8.096, 15.053], [3.764, 7.232, 16.523], [1.59, 3.648, 21.636], [3.337, 8.939, 23.58], [6.841, 6.498, 23.639], [8.593, 2.393, 23.214], [6.841, 5.06, 22.116], [5.201, 4.165, 19.545], [5.092, 8.898, 21.629], [1.747, 9.242, 17.816], [2.138, 6.764, 19.112], [3.766, 5.176, 16.194], [8.573, 3.762, 17.95], [8.737, 1.185, 18.988], [10.117, 4.982, 19.994], [8.593, 7.646, 23.212], [7.735, 6.105, 16.971], [10.337, 3.686, 23.59], [8.864, 8.724, 13.457], [10.61, 9.6, 16.289], [1.588, 7.647, 23.213], [2.4, 4.363, 17.315], [10.338, 6.494, 23.641], [10.342, 10.308, 22.114], [10.341, 1.242, 23.641], [1.589, 6.174, 21.825], [3.436, 9.19, 16.616], [7.041, 4.95, 19.949], [7.361, 7.725, 18.863], [1.506, 0.988, 18.872], [3.341, 3.688, 23.592], [1.59, 2.393, 23.218], [7.456, 1.785, 16.145], [6.823, 10.29, 15.968], [5.508, 6.881, 13.011], [8.946, 5.325, 11.229], [5.032, 0.413, 19.249], [9.541, 2.154, 16.175], [7.569, 9.871, 14.106], [2.683, 4.711, 14.584], [10.392, 5.816, 17.549], [8.306, 0.59, 11.657], [5.742, 5.568, 15.324], [9.113, 3.941, 13.182], [4.686, 3.154, 16.172], [1.526, 0.45, 13.684], [8.713, 9.59, 17.207], [6.822, 3.83, 16.543], [10.217, 5.477, 13.643], [0.466, 2.931, 14.5], [7.874, 6.944, 14.032], [6.836, 6.011, 11.559], [9.498, 6.081, 15.608]]}, "notes_on_the_results": {"known_limit": "Where our DFT code holds a lanthanide's 4f shell in the core, it uses pslibrary's PAW files with an added f projector. That projector was set by agreement with VASP, so a repeat in VASP isn't wholly independent. "}, "run_times": ["melt and quench of 2 cells with the learned potential PET-MAD, 64 runs (165 atoms): 2,279 to 7,648 s each on 4 vCPUs (AMD EPYC, Intel Xeon).", "r²SCAN relaxation in our DFT code, 127 runs (165 atoms): 363 to 1,879 s each on 16 vCPUs (AMD EPYC, Intel Xeon).", "HSE06 single point in our DFT code, 4 runs (165 atoms): 775 to 1,304 s each on 16 vCPUs (AMD EPYC, Intel Xeon)."]}